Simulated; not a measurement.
{"formula": "La2Si2O7", "space_group": "P2_1/c", "property": "Seebeck coefficient against doping and temperature", "of": {"carriers": "holes"}, "method": {"name": "Boltzmann equation at a constant relaxation time, on HSE06's bands with spin–orbit coupling, as our own script fitted them to its levels and r²SCAN's", "program": "The DFT code and BoltzTraP2 26.3.1", "known_error": "In our only tests with gaps over 1 eV in r²SCAN, on three oxides and TiCoSb, whose gaps reach 2.2 eV, it fell short of all 14 measured coefficients, typically by a third. Our checks add no k-points between the lines that a note describes, so a value can occasionally be off by several times what they show, above all where many bands cross near an edge, as in a supercell."}, "notes": ["Each mass is that of one parabolic band with as many holes and the same conductivity or Seebeck coefficient.", "The values without an axis are for grains of all orientations side by side. In so low a symmetry the axes are the conductivity's principal ones, which are found anew at each doping and temperature.", "While one sign of carrier conducts, the coefficient depends on how the relaxation time changes with energy, and not on its length. The second set of values has scattering in proportion to the density of states, which in doped crystals missed measurements by more, nearly always falling short, and sometimes had the wrong sign.", "Doping only moves the Fermi level in the static crystal's bands, which is crude at 10²¹ per cm³. Phonon drag and polarons are left out, and whether the crystal can be so doped or so heated isn't calculated.", "The remaining notes are on the crystal's structure and ground state.", "A crystal with this formula and space group has been made, but this one began from another, predicted structure, and needn't have the same arrangement of atoms.", "The gap in r²SCAN is typically 20 to 30% too narrow, by our tests."], "caution": "Some of these results are doubtful; see the notes after them.", "values": {"net_doping_per_cm3": [1e+18, 1e+19, 1e+20, 1e+21], "seebeck_coefficient_microvolt_per_K": {"300 K": [633, 436, 248, 117], "600 K": [774, 575, 380, 200], "900 K": [841, 642, 445, 253]}, "seebeck_coefficient_with_scattering_by_density_of_states_microvolt_per_K": {"300 K": [559, 362, 169, 3], "600 K": [673, 475, 278, 94], "900 K": [745, 547, 349, 159]}, "seebeck_coefficient_by_axis_microvolt_per_K": {"best conducting": {"300 K": [636, 439, 252, 119], "600 K": [779, 581, 385, 205], "900 K": [845, 647, 449, 257]}, "second": {"300 K": [623, 426, 252, null], "600 K": [777, 579, 383, 205], "900 K": [845, 646, 449, 258]}, "third": {"300 K": [640, 442, null, null], "600 K": [null, null, null, null], "900 K": [null, null, null, null]}}, "conductivity_over_relaxation_time_1e18_per_ohm_m_s": {"300 K": [0.0087, 0.087, 0.83, 5.6], "600 K": [0.0045, 0.045, 0.44, 3.7], "900 K": [0.003, 0.03, 0.3, 2.7]}, "conductivity_over_relaxation_time_by_axis_1e18_per_ohm_m_s": {"best conducting": {"300 K": [0.0096, 0.096, 0.92, 6.6], "600 K": [0.0052, 0.052, 0.51, 4.4], "900 K": [0.0035, 0.035, 0.35, 3.2]}, "second": {"300 K": [0.0084, 0.083, 0.78, 5.2], "600 K": [0.0044, 0.044, 0.43, 3.6], "900 K": [0.003, 0.03, 0.3, 2.7]}, "third": {"300 K": [0.0082, 0.082, 0.78, null], "600 K": [null, null, null, null], "900 K": [null, null, null, null]}}, "fermi_level_below_the_valence_band_top_eV": {"300 K": [-0.12, -0.06, 0.0, 0.08], "600 K": [-0.34, -0.22, -0.1, 0.03], "900 K": [-0.58, -0.4, -0.22, -0.04]}, "conductivity_mass_in_electron_masses": {"300 K": [3.2, 3.2, 3.4, 5.0], "600 K": [6.2, 6.3, 6.4, 7.6], "900 K": [9.3, 9.3, 9.4, 10]}, "seebeck_mass_in_electron_masses": {"300 K": [3.0, 3.0, 3.1, 4.4], "600 K": [4.4, 4.4, 4.4, 4.8], "900 K": [4.9, 4.9, 4.9, 5.0]}, "highest_power_factor_over_relaxation_time_1e10_W_per_m_K2_s": {"300 K": 7.6, "600 K": 15, "900 K": 18}, "doping_at_that_power_factor_per_cm3": {"300 K": 1e+21, "600 K": 1e+21, "900 K": 1e+21}, "seebeck_coefficient_at_that_power_factor_microvolt_per_K": {"300 K": 117, "600 K": 200, "900 K": 253}, "gap_of_these_bands_eV": 6.29}, "structure": {"cell": {"a": 4.713, "b": 11.574, "c": 5.885, "beta": 95.57}, "sites": [["La", "4e", 0.3769, 0.1478, 0.5942], ["Si", "4e", 0.1382, 0.6086, 0.3656], ["O", "2a", 0, 0, 0], ["O", "4e", 0.1194, 0.1938, 0.2323], ["O", "4e", 0.2839, 0.5556, 0.1463], ["O", "4e", 0.3681, 0.6773, 0.5384]], "relaxed_in": "r²SCAN", "starting_structure": "a calculated one from the Open Quantum Materials Database"}, "ground_state": {"method": "r²SCAN", "program": "dft", "energy_above_hull_meV_per_atom": 57, "magnetic_order": "none"}, "notes_on_the_results": {"notes": ["The bands are r²SCAN's, corrected by a fit to HSE06's own levels at 49 k-points. Near the edges the fit misses a point that is left out of it by about 16 meV, on average.", "The bands have a gap of 6.29 eV, against a gap of 5.16 eV in r²SCAN with spin–orbit coupling. HSE06 places f bands only roughly, so these results would be unreliable if the narrow f bands of La lay near a band edge, which this calculation doesn't tell.", "Within 0.3 eV of their top, the valence bands have maxima at the zone-boundary point k = (0.5, 0, 0) (one valley), at the zone-boundary point k = (0.5, 0, −0.5) (one valley, 0.10 eV lower), at Γ (one valley, 0.10 eV lower), at the zone-boundary point k = (0, 0.5, 0) (one valley, 0.13 eV lower) and further off at other points. Here k is in the reciprocal axes of the conventional cell. Valleys with a barrier of under 15 meV between them count as one. Where two bands cross, the interpolation can make the crossing look like a valley.", "The sums count the calculated bands' states within 1.2 eV of the band edges, with BoltzTraP2's limit on the Fermi function's argument (fd._FD_XMAX) set to 60. For the second set, our script finds the mean squared velocity at each energy in bins of 0.005 meV, on up to eight randomly shifted k-meshes.", "BoltzTraP2 interpolated the bands from 621 k-points that symmetry leaves distinct, and misses further points near the edges by about 3 meV. The crystal's lattice planes lie up to 11.6 Å apart, so each k-point near a band edge was put on a line of 16 across the zone, at right angles to those planes. As a check, the sums were repeated with lines of half as many, and with a Fourier series that is smoother from one line to the next, each time with other random shifts. That changes the given tables of Seebeck coefficients and conductivities by 4% or less, with a coefficient's size taken as at least 86 μV/K and at most 500. Any that it changes by over 5%, or doesn't give, is null, as is an axis's coefficient wherever its conductivity is. So is any mass or power factor that rests on one, or itself changes by over 10%, or whose best doping isn't settled.", "The highest power factor is sought among the dopings of 10¹⁷ to 10²¹ per cm³ that give the coefficient the carriers' own sign, and leave the Fermi level within 0.5 eV of the gap. At 300, 600 and 900 K it is still rising at one of those limits.", "The remaining notes are on the crystal's structure and ground state.", "The crystal lies 57 meV per atom above another structure of this formula, in space group P4_1."]}, "run_times": {"this_property": ["r²SCAN+SOC single point with band energies, 6 runs (22 atoms, 30 k-points): from 18 s (bands at 7 k-points) to 58 s (bands at 86 k-points) on 16 vCPUs (AMD EPYC), summing to 3.2 min.", "Gaussian-process model of a hybrid's correction to the bands, 4 runs: 2 to 3 s each on 4 vCPUs (AMD EPYC), summing to 9 s.", "HSE06+SOC single point with band energies, 3 runs (22 atoms, 12 k-points, light settings): from 2.3 min (bands at 12 k-points) to 2.8 min (bands at 18 k-points) on 16 vCPUs (AMD EPYC), summing to 7.7 min.", "r²SCAN+SOC single point with band energies, 6 runs (22 atoms, 30 k-points): from 39 s (bands at 81 k-points) to 1.8 min (bands at 80 k-points) on 16 vCPUs (Intel Xeon), summing to 7.1 min.", "BoltzTraP2, band interpolation and Boltzmann transport, 3 runs (22 atoms, 21 bands): from 22 s (333 irreducible k-points) to 54 s (621 irreducible k-points) on 4 vCPUs (AMD EPYC), summing to 1.7 min.", "BoltzTraP2, band interpolation and search for valleys (22 atoms, 21 bands, 143 irreducible k-points): 3 s on 4 vCPUs (AMD EPYC).", "Together these used 4.9 vCPU-hours."]}}